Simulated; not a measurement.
{"formula": "AuI", "space_group": "P4_2/ncm", "property": "surface energy and band edges", "of": {"face": "(1 0 1)", "termination": "half a plane of Au, with I at 0.40 Å beneath it as cut"}, "method": {"name": "r²SCAN+rVV10 on a slab, with HSE06 for the band edges that are marked so", "program": "dft", "known_error": "In our tests on ten faces, ionisation energies were on average 0.4 eV off in HSE06 and 0.8 in r²SCAN, and up to 1.1 and 1.7 too low (MgO), and seven faces' affinities 0.3 and 0.4 eV off on average, and up to 0.9 and 1.2; the surface energy is untested."}, "notes": ["Layers, chains or molecules can stay where the learned potential left them, with forces under the limit, so the outer atoms' moves are unsure.", "The cut leaves half of one plane on each side, and a face that ends in a whole plane can have very different values.", "The cut breaks 3.2 Au–I (2.63 Å) bonds per nm², besides 6.4 Au–Au (3.00 Å) contacts, for the two new faces together.", "The slab is bare and stoichiometric. A learned potential (PET-OMat) chose its cut and starting positions, from which r²SCAN+rVV10 relaxed it, with its middle held. A reconstruction may have been missed.", "The remaining notes are on the crystal's structure and ground state.", "In our tests on compounds of Rh, Ir, Pd, Pt or Au with oxygen or a halogen, the gap in r²SCAN+rVV10 was typically 30 to 50% narrower than HSE06's, which may itself be too wide.", "With spin–orbit coupling a gap in r²SCAN+rVV10 is usually too narrow, so it needn't be nearer the real one than the gap without."], "caution": "Some of these results are doubtful; see the notes after them.", "values": {"surface_energy_J_per_m2": 0.29, "ionisation_energy_eV": 5.39, "electron_affinity_eV": 3.8, "ionisation_energy_hse06_eV": 5.72, "electron_affinity_hse06_eV": 3.52, "gap_at_face_eV": 1.59, "tensile_surface_stress_averaged_over_directions_N_per_m": -0.4, "outer_atoms_move_out_from_slab_middle_A": {"Au": {"least": -1.28, "greatest": -0.29}}}, "structure": {"origin_choice": 2, "cell": {"a": 4.249, "c": 14.137}, "sites": [["Au", "4c", 0, 0, 0.5], ["I", "4e", 0.25, 0.25, 0.1528]], "relaxed_in": "r²SCAN+rVV10", "starting_structure": "a measured one from the Crystallography Open Database", "slab": {"atoms": 80, "thickness_A": 20.3, "surface_cell": {"a": 8.5, "b": 14.76, "gamma": 90.0}}}, "ground_state": {"method": "r²SCAN+rVV10", "program": "dft", "energy_above_hull_meV_per_atom": 4, "magnetic_order": "none"}, "notes_on_the_results": {"notes": ["Relaxing forms new Au–I bonds of 2.57 Å in place of severed ones.", "It moves Au atoms by up to 2.2 Å, so the values are of a face that has rearranged, and may no longer end as it was cut.", "The values leave out spin–orbit coupling, which takes the crystal's gap from 1.59 to 1.38 eV, and can move both band edges."]}, "run_times": {"this_property": ["The learned potential PET-OMat, first guess at the structure, which DFT may not use (8 atoms): 9 s on 4 vCPUs (AMD EPYC).", "The learned potential PET-OMat, screening and relaxations of candidate slabs, 3 runs (at most 128 atoms): from 80 s (1 face) to 6.7 min (13 faces) on 16 vCPUs (AMD EPYC), summing to 9.6 min.", "r²SCAN+rVV10 relaxation in a fixed cell (8 atoms, 16 k-points, cell with vacuum, 4 steps): 19 s on 4 vCPUs (AMD EPYC).", "r²SCAN+rVV10 relaxation in a fixed cell, 5 runs (cell with vacuum): from 8 s (16 atoms, 16 k-points, 2 steps) to 6.0 min (80 atoms, 4 k-points, 15 steps) on 16 vCPUs (AMD EPYC), summing to 12 min.", "r²SCAN+rVV10 single point, 6 runs: from 6 s (8 atoms, 9 k-points, cell with vacuum) to 24 s (16 atoms, 36 k-points) on 4 vCPUs (AMD EPYC), summing to 89 s.", "r²SCAN+rVV10 single point, 7 runs (cell with vacuum): from 19 s (48 atoms, 2 k-points) to 99 s (80 atoms, 6 k-points) on 16 vCPUs (AMD EPYC), summing to 7.1 min.", "r²SCAN+rVV10 single point with band energies, 3 runs (cell with vacuum): from 13 s (16 atoms, 25 k-points, bands at 23 k-points) to 5.0 min (80 atoms, 6 k-points, bands at 14 k-points) on 16 vCPUs (AMD EPYC), summing to 9.8 min.", "r²SCAN+rVV10 single point with band energies (8 atoms, 36 k-points, bands at 1 k-point): 9 s on 4 vCPUs (AMD EPYC).", "HSE06 single point with band energies (8 atoms, 36 k-points, bands at 5 k-points): 25 s on 16 vCPUs (AMD EPYC).", "HSE06 single point, 3 runs (cell with vacuum): from 13 s (8 atoms, 9 k-points) to 2.2 min (48 atoms, 2 k-points) on 16 vCPUs (AMD EPYC), summing to 4.4 min.", "Together these used 12 vCPU-hours.", "These runs were for 3 cuts of its faces together."]}}